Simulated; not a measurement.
{"formula": "Mg2NiRhGe2", "space_group": "Ibam", "property": "plasma frequency and Fermi velocity", "method": {"name": "r²SCAN", "program": "The DFT code and BoltzTraP2 26.3.1", "known_error": "In our tests on 28 metals, its plasma frequencies missed the measured ones by 13% in the median and were mostly too high, most of all in the magnets Fe and FeSn, at 1.7 and 2.6 times the measured."}, "notes": ["BoltzTraP2 interpolated the bands from 3424 irreducible k-points. The sums over the Fermi surface are at 300 K, without spin–orbit coupling. The plasma frequency is Drude's, unscreened. All electrons are taken to have one mean free path λ, which isn't calculated. Correlations that make electrons heavier are left out."], "structure": {"cell": {"a": 5.564, "b": 12.311, "c": 5.697}, "sites": [["Mg", "8j", 0.2459, 0.341, 0], ["Ni", "4a", 0, 0, 0.25], ["Rh", "4b", 0.5, 0, 0.25], ["Ge", "8j", 0.2371, 0.1171, 0]], "relaxed_in": "r²SCAN", "starting_structure": "a calculated one from the Alexandria database"}, "values": {"plasma_frequency_eV": 4.06, "rms_fermi_velocity_1e5_m_per_s": 4.43, "resistivity_times_mean_free_path_1e-16_ohm_m2": 14.7, "lowest_plasma_frequency_eV": 3.69, "highest_plasma_frequency_eV": 4.35, "resistivity_times_mean_free_path_along_best_axis_1e-16_ohm_m2": 13.3, "resistivity_times_mean_free_path_along_worst_axis_1e-16_ohm_m2": 16.9}, "ground_state": {"method": "r²SCAN", "program": "dft", "energy_above_hull_meV_per_atom": 42, "magnetic_order": "none"}, "notes_on_the_results": {"notes": ["The plasma frequency is 4.35 eV along b, 4.11 along c and 3.69 along a, with a root mean square of 4.06. On their own k-mesh, these sums have 0.52 states per eV and atom at the Fermi level.", "The resistivity times λ is 13.3 × 10⁻¹⁶ Ω m² along b, 14.2 along c and 16.9 along a, with a harmonic mean of 14.7."]}, "run_times": {"this_property": ["r²SCAN single point with band energies, 11 runs (12 atoms, 245 k-points): from 9 s (bands at 77 k-points) to 79 s (bands at 1,142 k-points) on 16 vCPUs, summing to 6.5 min.", "BoltzTraP2, band interpolation and Boltzmann transport, 4 runs (12 atoms, 7 bands): from 3 s (77 irreducible k-points) to 11 s (1,268 irreducible k-points) on 4 vCPUs, summing to 26 s.", "BoltzTraP2, band interpolation and Boltzmann transport (12 atoms, 7 bands, 3,424 irreducible k-points): 46 s on 32 vCPUs (AMD EPYC).", "Together these used 2.2 vCPU-hours."]}}